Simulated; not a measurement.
{"formula": "Cs2H6TeO6Cl2", "space_group": "P2_1/c", "property": "Seebeck coefficient against doping and temperature", "of": {"carriers": "electrons"}, "method": {"name": "Boltzmann equation at a constant relaxation time, on r²SCAN's bands with spin–orbit coupling", "program": "The DFT code and BoltzTraP2 26.3.1", "known_error": "In our only tests with gaps over 1 eV in r²SCAN, on three oxides and TiCoSb, whose gaps reach 2.2 eV, it fell short of all 14 measured coefficients, typically by a third. Our checks add no k-points between the lines that a note describes, so a value can occasionally be off by several times what they show, above all where many bands cross near an edge, as in a supercell."}, "notes": ["Each mass is that of one parabolic band with as many electrons and the same conductivity or Seebeck coefficient.", "The values without an axis are for grains of all orientations side by side. In so low a symmetry the axes are the conductivity's principal ones, which are found anew at each doping and temperature.", "While one sign of carrier conducts, the coefficient depends on how the relaxation time changes with energy, and not on its length. The second set of values has scattering in proportion to the density of states, which in doped crystals missed measurements by more, nearly always falling short, and sometimes had the wrong sign.", "The highest power factor is sought among the dopings of 10¹⁷ to 10²¹ per cm³ that give the coefficient the carriers' own sign, and leave the Fermi level within 0.5 eV of the gap.", "Doping only moves the Fermi level in the static crystal's bands, which is crude at 10²¹ per cm³. Phonon drag and polarons are left out, and whether the crystal can be so doped or so heated isn't calculated.", "The remaining notes are on the crystal's structure and ground state.", "The gap in r²SCAN is typically 20 to 30% too narrow, by our tests."], "structure": {"cell": {"a": 6.282, "b": 11.191, "c": 7.923, "beta": 107.83}, "sites": [["Cs", "4e", 0.2417, 0.1301, 0.5577], ["H", "4e", 0.1556, 0.6429, 0.3315], ["H", "4e", 0.2188, 0.6534, 0.6999], ["H", "4e", 0.3821, 0.0795, 0.0744], ["Te", "2a", 0, 0, 0], ["Cl", "4e", 0.3774, 0.6692, 0.1877], ["O", "4e", 0.0168, 0.6406, 0.3654], ["O", "4e", 0.1733, 0.5723, 0.7213], ["O", "4e", 0.2643, 0.0674, 0.9613]], "relaxed_in": "r²SCAN", "starting_structure": "a measured one from the Crystallography Open Database"}, "values": {"net_doping_per_cm3": [1e+18, 1e+19, 1e+20, 1e+21], "seebeck_coefficient_microvolt_per_K": {"300 K": [-471, -277, -110, -20], "600 K": [-565, -368, -182, -37], "900 K": [-619, -421, -228, -56]}, "seebeck_coefficient_with_scattering_by_density_of_states_microvolt_per_K": {"300 K": [-419, -225, -65, 26], "600 K": [-504, -308, -122, 26], "900 K": [-558, -360, -167, 6]}, "seebeck_coefficient_by_axis_microvolt_per_K": {"best conducting": {"300 K": [-472, -277, -110, -19], "600 K": [-565, -368, -182, null], "900 K": [-617, -420, -226, null]}, "second": {"300 K": [-472, -278, -111, null], "600 K": [-568, -371, -185, null], "900 K": [-623, -425, -233, null]}, "third": {"300 K": [-470, -276, -108, null], "600 K": [-562, -365, -179, -34], "900 K": [-615, -417, -224, -53]}}, "conductivity_over_relaxation_time_1e18_per_ohm_m_s": {"300 K": [0.031, 0.3, 2.7, 15], "600 K": [0.026, 0.25, 2.3, 12], "900 K": [0.019, 0.19, 1.8, 9.8]}, "conductivity_over_relaxation_time_by_axis_1e18_per_ohm_m_s": {"best conducting": {"300 K": [0.033, 0.33, 3.0, 16], "600 K": [0.028, 0.28, 2.6, 13], "900 K": [0.021, 0.21, 1.9, 10]}, "second": {"300 K": [0.03, 0.29, 2.7, null], "600 K": [0.025, 0.25, 2.3, null], "900 K": [0.019, 0.19, 1.8, 10]}, "third": {"300 K": [0.029, 0.28, 2.6, 13], "600 K": [0.024, 0.23, 2.1, 11], "900 K": [0.018, 0.17, 1.6, 8.6]}}, "fermi_level_above_the_conduction_band_bottom_eV": {"300 K": [-0.08, -0.01, 0.08, 0.3], "600 K": [-0.22, -0.09, 0.04, 0.27], "900 K": [-0.39, -0.21, -0.02, 0.23]}, "conductivity_mass_in_electron_masses": {"300 K": [0.92, 0.93, 1.0, 1.9], "600 K": [1.1, 1.1, 1.2, 2.3], "900 K": [1.5, 1.5, 1.6, 2.9]}, "seebeck_mass_in_electron_masses": {"300 K": [0.84, 0.85, 0.87, 0.66], "600 K": [0.87, 0.87, 0.88, 0.62], "900 K": [0.88, 0.88, 0.87, 0.64]}, "highest_power_factor_over_relaxation_time_1e10_W_per_m_K2_s": {"300 K": 3.4, "600 K": 7.9, "900 K": 9.9}, "doping_at_that_power_factor_per_cm3": {"300 K": 6e+19, "600 K": 1e+20, "900 K": 2e+20}, "seebeck_coefficient_at_that_power_factor_microvolt_per_K": {"300 K": -138, "600 K": -160, "900 K": -179}, "gap_of_these_bands_eV": 4.28}, "ground_state": {"method": "r²SCAN", "program": "dft", "energy_above_hull_meV_per_atom": 0, "magnetic_order": "none"}, "notes_on_the_results": {"notes": ["The bands have a gap of 4.28 eV, against a gap of 4.29 eV without spin–orbit coupling.", "Within 0.3 eV of their bottom, the conduction bands have minima at Γ (one valley).", "The sums count the calculated bands' states within 1.2 eV of the band edges, with BoltzTraP2's limit on the Fermi function's argument (fd._FD_XMAX) set to 60. For the second set, our script finds the mean squared velocity at each energy in bins of 0.005 meV, on up to eight randomly shifted k-meshes.", "BoltzTraP2 interpolated the bands from 168 k-points that symmetry leaves distinct, and misses further points near the edges by about 1 meV. The crystal's lattice planes lie up to 11.2 Å apart, so each k-point near a band edge was put on a line of 12 across the zone, at right angles to those planes. As a check, the sums were repeated with lines of half as many, and with a Fourier series that is smoother from one line to the next, each time with other random shifts. That changes the given tables of Seebeck coefficients and conductivities by 5% or less, with a coefficient's size taken as at least 86 μV/K and at most 500. Any that it changes by over 5%, or doesn't give, is null, as is an axis's coefficient wherever its conductivity is. So is any mass or power factor that rests on one, or itself changes by over 10%, or whose best doping isn't settled."]}, "run_times": {"this_property": ["r²SCAN+SOC single point with band energies, 2 runs (34 atoms, 20 k-points): 47 s (bands at 32 k-points) and 58 s (bands at 43 k-points) on 16 vCPUs (Intel Xeon).", "r²SCAN+SOC single point with band energies (34 atoms, 20 k-points, bands at 123 k-points): 3.6 min on 16 vCPUs (Intel Xeon).", "BoltzTraP2, band interpolation and Boltzmann transport, 3 runs (34 atoms, 20 bands): from 25 s to 29 s (both of those: 168 irreducible k-points) on 4 vCPUs (Intel Xeon), summing to 83 s.", "BoltzTraP2, band interpolation and search for valleys (34 atoms, 20 bands, 51 irreducible k-points): 1 s on 4 vCPUs (AMD EPYC).", "Together these used 91 vCPU-minutes."]}}